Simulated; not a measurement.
{"formula": "MnZn5", "space_group": "Cm", "property": "Bader charges", "method": {"name": "r²SCAN, with Bader's analysis of the density", "program": "our DFT code", "known_error": "In our tests on over 100 crystals, our DFT code's and VASP's mean charges of an element differed by 0.01 e in the median, and by about 0.3 e at most, in perchlorates, where our DFT code's match a calculation with all the electrons."}, "notes": ["Sites are numbered by element in the order of the structure's list, and are given only where an element's atoms differ by 0.05 e or more.", "A Bader charge is not an oxidation state: in a salt it's usually smaller, and in an alloy it also counts how the atoms share the space.", "Our own script averages the atoms' charges, and gives any maximum of the density on a bond between two like atoms of a non-metal or metalloid to those atoms.", "Electrons between the atoms, as in an electride, count as an atom's unless the density has a maximum there.", "The remaining notes are on the crystal's structure and ground state.", "A non-collinear magnetic order, of which none was calculated, may be lower.", "r²SCAN can give a metal moments that are too large, or that the real one lacks, and can choose the wrong order."], "caution": "The crystal's structure or ground state is in some doubt; see the notes after the results.", "values": {"mean_charges_e": {"Mn": 0.37, "Zn": -0.07}, "charges_of_unlike_sites_e": {"Zn1": 0.0, "Zn2": -0.12, "Zn3": -0.08, "Zn4": -0.08, "Zn5": -0.08}, "mean_basin_volumes_Å3": {"Mn": 13.1, "Zn": 14.3}}, "structure": {"cell": {"a": 9.989, "b": 2.738, "c": 6.416, "beta": 105.42}, "sites": [["Mn", "2a", 0, 0, 0], ["Zn", "2a", 0.0514, 0, 0.6093], ["Zn", "2a", 0.3313, 0, 0.6632], ["Zn", "2a", 0.3868, 0, 0.2682], ["Zn", "2a", 0.6653, 0, 0.3321], ["Zn", "2a", 0.7196, 0, 0.9401]], "relaxed_in": "r²SCAN", "starting_structure": "a calculated one from the Alexandria database"}, "ground_state": {"method": "r²SCAN", "program": "our DFT code", "energy_above_hull_meV_per_atom": 33, "magnetic_order": "antiferromagnetic"}, "notes_on_the_results": {"notes": ["The remaining notes are on the crystal's structure and ground state.", "Another structure of this formula, one from Alexandria in space group Cmmm, lies 21 meV per atom below the crystal."]}, "run_times": {"this_property": ["Our DFT code, r²SCAN single point with Bader charges (12 atoms, 560 k-points, spin-polarised): 1.7 min on 16 vCPUs (AMD EPYC)."]}}